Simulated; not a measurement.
{"material": "amorphous Si₆₄B₂₆La₁₀ oxide", "nominal_atomic_percent": {"B": 9.22, "La": 3.55, "O": 64.54, "Si": 22.7}, "how_its_cells_were_made": "The learned potential PET-MAD-S 1.6 cooled 6 melts of about 100 atoms (starting temperature 4200 to 4500 K) at 120 K/ps, with its pressure corrected to DFT's, to 45% of their starting temperature, and then to 300 K in a few ps. VASP, in r²SCAN+rVV10 without spin, then relaxed each glass's atoms and volume at 0 K. Springs kept the hot anions from pairing. So fast a quench leaves more disorder than a real glass has, and the composition may really crystallise or unmix.", "cell": "Number 5 of 6. One cell's values scatter about the glass's.", "atoms_in_the_cell": {"B": 8, "La": 4, "O": 62, "Si": 22}, "structure": {"method": "A learned potential's quench, last relaxed in r²SCAN+rVV10 by our DFT code.", "cubic_cell_side_angstrom": 11.077, "positions_angstrom": {"B": [[1.36, 2.86, 7.8], [0.63, 7.64, 3.16], [10.36, 0.05, 3.36], [1.91, 9.7, 7.07], [2.49, 10.96, 9.05], [8.87, 9.95, 1.87], [5.82, 4.36, 9.26], [6.65, 8.9, 7.32]], "La": [[4.37, 3.0, 0.89], [9.17, 4.37, 9.1], [4.1, 6.96, 7.68], [7.89, 1.35, 10.31]], "O": [[1.83, 8.52, 7.83], [2.05, 10.87, 7.73], [9.57, 0.33, 6.89], [0.84, 6.81, 2.1], [6.03, 1.34, 1.02], [6.55, 7.63, 6.8], [2.39, 6.64, 0.07], [6.56, 7.34, 0.33], [3.7, 10.41, 9.38], [7.83, 9.52, 7.54], [0.93, 3.47, 6.66], [5.43, 9.47, 7.65], [5.91, 9.72, 1.75], [8.4, 6.0, 7.87], [3.29, 6.34, 2.81], [0.36, 11.03, 4.17], [2.42, 5.74, 8.65], [6.67, 0.46, 3.51], [5.44, 4.91, 1.18], [8.35, 2.34, 8.08], [2.1, 4.49, 1.4], [3.56, 6.74, 5.52], [2.36, 2.1, 4.99], [0.87, 2.44, 0.31], [10.62, 4.47, 1.71], [1.77, 0.53, 9.98], [9.61, 9.1, 5.61], [2.07, 4.76, 4.57], [8.07, 5.41, 1.42], [8.13, 11.03, 1.41], [4.85, 1.09, 7.87], [6.61, 5.15, 6.01], [10.39, 9.22, 8.11], [6.41, 2.87, 4.66], [0.29, 7.1, 9.38], [1.44, 8.72, 3.31], [3.82, 2.07, 2.79], [6.4, 7.09, 2.67], [8.62, 6.68, 5.37], [0.09, 3.16, 4.16], [4.74, 3.47, 6.65], [5.47, 5.52, 8.73], [2.66, 2.54, 8.04], [10.94, 7.09, 6.67], [10.08, 10.12, 2.48], [7.0, 3.96, 9.78], [6.35, 10.88, 9.66], [8.72, 3.49, 3.08], [8.97, 3.22, 0.29], [9.55, 1.13, 3.47], [2.88, 10.86, 3.7], [10.14, 0.79, 10.2], [1.8, 9.58, 5.75], [4.68, 0.95, 5.1], [0.54, 4.85, 10.41], [7.18, 0.86, 6.08], [8.33, 8.72, 1.81], [0.42, 2.54, 8.76], [10.73, 7.3, 4.02], [4.67, 4.69, 4.29], [4.79, 3.29, 9.32], [9.09, 2.63, 5.6]], "Si": [[6.55, 6.02, 1.38], [0.29, 7.93, 8.0], [2.23, 6.15, 1.63], [3.43, 1.27, 4.1], [6.23, 1.27, 4.84], [7.57, 6.33, 6.56], [9.98, 7.52, 5.41], [6.74, 8.33, 1.64], [9.02, 4.12, 1.62], [1.49, 6.09, 9.88], [3.4, 5.7, 4.33], [0.69, 3.98, 0.72], [1.39, 3.39, 5.09], [5.15, 10.77, 8.68], [9.65, 2.63, 4.09], [0.45, 1.5, 10.07], [6.56, 0.14, 1.93], [4.27, 2.6, 7.93], [5.62, 4.06, 5.41], [1.63, 10.03, 4.22], [9.34, 9.83, 7.03], [8.53, 1.57, 6.69]]}}, "density": {"method": "The volume that VASP's r²SCAN+rVV10 gave after the learned potential's quench.", "known_error": "It was 4% from the measured density (root mean square) in 45 oxide glasses and dense films.", "g_per_cm3": 2.75}, "thermal_conductivity": {"method": "Calculated by the harmonic theory of Allen and Feldman, in r²SCAN+rVV10 without spin, by our plane-wave PAW DFT code. That relaxed the cell's atoms again at its volume, to 0.003 eV/Å, and found its force constants by perturbation theory, at 500 eV and Γ. They were interpolated to 4×4×4 wavevectors, with the long-ranged forces of the Born charges. A mode's diffusivity sums its couplings to the others by the heat flux, and we gave that sum's delta function a Gaussian's standard deviation of 1.6 meV, which is four spacings of the lower half of the modes. The modes have Bose–Einstein statistics, and the structure is frozen at every temperature. Anharmonicity, the long free paths of sound waves, any electrons' heat and a film's interfaces are left out.", "known_error": "It usually reads low, and it failed its check on films. For about 55 bulk oxide glasses at room temperature, it gave a median 0.8 of the measured value, and 0.65 to 1.1 for eight in ten. About a quarter of those were measured as diffusivities, which we multiplied by our own heat capacities. For 19 oxide and nitride films the median was 0.8 too, but that range was 0.5 to 1.6, and it predicted the changes between one laboratory's films no better than assuming none. In–Zn and In–Ga–Zn oxides read 0.45 to 0.75, and no oxide of Hf or Zr could be checked. Other temperatures are nearly unchecked, and the cold values can be much lower still, as Si₃N₄'s was at 100 K.", "at_300_k_w_per_m_k": 0.683, "along_x_y_and_z_at_300_k_w_per_m_k": [0.718, 0.766, 0.563], "by_temperature_w_per_m_k": {"100 K": 0.366, "150 K": 0.485, "200 K": 0.57, "250 K": 0.633, "300 K": 0.683, "400 K": 0.753, "500 K": 0.8, "600 K": 0.832}}, "dielectric_response": {"method": "Perturbation theory in r²SCAN+rVV10 by our DFT code, on a shifted 2×2×2 mesh, with the ions' part from the harmonic modes at Γ. One soft mode can dominate that part in a cell.", "known_error": "These weren't themselves checked against measurements. In 356 oxide cells both constants were a median 2% above those of a method in VASP, whose static constant erred by about 25% against measured oxides. That one was 1.6 to 1.8 times too high for five of nine films with much La or Zr, and only 0.4 to 0.6 of the four highest measured constants, those of Nb₂O₅, SrTa₂O₆, LaLuO₃ and a bismuth borate.", "electronic_dielectric_constant": 2.4, "static_dielectric_constant": 5.29, "mean_born_charges_e": {"B": 2.28, "La": 3.81, "O": -1.69, "Si": 3.24}}, "run_times": ["r²SCAN+rVV10 relaxation, perturbation theory with a field and Allen–Feldman sums in our DFT code (96 atoms): 502 s on 16 vCPUs (AMD EPYC)."]}